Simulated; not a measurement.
{"series": "On MnCl₂(10-14), one Mn atom takes one H after another", "what_changes": "their number", "about": "These values are gathered from the members' own records, and the series may have further members that aren't given here. A pair of members is compared in the methods that have both. The methods disagree on it if two put it in opposite orders, each by more than any stated margin, and it's otherwise too close to tell if one is within that margin. Signs are counted likewise. A percentage is null where the mean size is within the margin. Agreement between methods doesn't show that they're right.", "quantities": [{"quantity": "the energy to take up the last ligand from its acid, in eV", "methods_and_checks": ["A model of a step in thermal atomic layer etching. Materials and reagents are varied systematically, so this pair needn't be a known or workable etch. Each value is the energy of its equation's right side less the left, so a large positive one is a very unfavourable step. What isn't in square brackets is a gas. Each gas is the one written molecule, though some would condense or form dimers, as those of Al and Ga do strongly. Plane-wave PAW DFT, with no zero-point terms. Learned potentials proposed the structures, r²SCAN+rVV10 converged them, and any other method is a single point on those. RPBE has no dispersion term, so can put a state that dispersion binds, as it does a large adsorbed molecule, far too high. This sort missed our check against the temperatures at which chlorosilanes and TiCl₄ begin to etch fluoride powders, which tests only an order. Over 17 cases, the energy of an atom's whole removal from one flat face in r²SCAN+rVV10 put 28 of 38 like pairs (74%) in the measured order, where the mark was 75% and chance gives 50%. Those cases rest on seven slabs, and no other ligand or sort of surface was tested. With two or more ligands on the atom, one search alone can miss a far lower form. "], "members": [{"member": "1", "note": "[surface] + H₂ → [Mn with 1 H] + HCl.", "r²SCAN+rVV10": 2.04, "HSE06-D3(BJ)": 1.96, "rev-vdW-DF2": 1.9, "RPBE": 1.55, "ωB97M-V": 1.97}, {"member": "2", "note": "[Mn with 1 H] + H₂ → [Mn with 2 H] + HCl. By a learned potential, the surface with 2 H on its Mn atom and 2 Cl fewer is metastable by about 0.4 eV.", "r²SCAN+rVV10": 2.05, "HSE06-D3(BJ)": 1.99, "rev-vdW-DF2": 1.89, "RPBE": 1.5, "ωB97M-V": 2.06}], "agreement": {"margin": 0.03, "all methods but RPBE": {"on_each_member's_sign": {"agree": 2, "disagree": 0}, "on_each_pair's_order": {"agree": 0, "disagree": 0, "too_close_to_tell": 1}}, "all methods": {"on_each_member's_sign": {"agree": 2, "disagree": 0}, "on_each_pair's_order": {"agree": 0, "disagree": 1}}, "HSE06-D3(BJ) against r²SCAN+rVV10": {"on_each_member's_sign": {"agree": 2, "disagree": 0}, "on_each_pair's_order": {"agree": 0, "disagree": 0, "too_close_to_tell": 1}, "mean_difference": -0.07, "mean_absolute_difference_as_percent_of_the_mean_size": 3.4, "mean_absolute_difference_in_changes_between_members_as_percent_of_their_mean_size": null}, "rev-vdW-DF2 against r²SCAN+rVV10": {"on_each_member's_sign": {"agree": 2, "disagree": 0}, "on_each_pair's_order": {"agree": 0, "disagree": 0, "too_close_to_tell": 1}, "mean_difference": -0.15, "mean_absolute_difference_as_percent_of_the_mean_size": 7.3, "mean_absolute_difference_in_changes_between_members_as_percent_of_their_mean_size": null}, "ωB97M-V against r²SCAN+rVV10": {"on_each_member's_sign": {"agree": 2, "disagree": 0}, "on_each_pair's_order": {"agree": 0, "disagree": 0, "too_close_to_tell": 1}, "mean_difference": -0.03, "mean_absolute_difference_as_percent_of_the_mean_size": 2.0, "mean_absolute_difference_in_changes_between_members_as_percent_of_their_mean_size": null}, "RPBE against r²SCAN+rVV10": {"on_each_member's_sign": {"agree": 2, "disagree": 0}, "on_each_pair's_order": {"agree": 0, "disagree": 0, "too_close_to_tell": 1}, "mean_difference": -0.52, "mean_absolute_difference_as_percent_of_the_mean_size": 25.4, "mean_absolute_difference_in_changes_between_members_as_percent_of_their_mean_size": null}}}, {"quantity": "the energy for the atom to leave with its ligands, in eV", "methods_and_checks": ["A model of a step in thermal atomic layer etching. Materials and reagents are varied systematically, so this pair needn't be a known or workable etch. Each value is the energy of its equation's right side less the left, so a large positive one is a very unfavourable step. What isn't in square brackets is a gas. Each gas is the one written molecule, though some would condense or form dimers, as those of Al and Ga do strongly. Plane-wave PAW DFT, with no zero-point terms. Learned potentials proposed the structures, r²SCAN+rVV10 converged them, and any other method is a single point on those. RPBE has no dispersion term, so can put a state that dispersion binds, as it does a large adsorbed molecule, far too high. This sort missed our check against the temperatures at which chlorosilanes and TiCl₄ begin to etch fluoride powders, which tests only an order. Over 17 cases, the energy of an atom's whole removal from one flat face in r²SCAN+rVV10 put 28 of 38 like pairs (74%) in the measured order, where the mark was 75% and chance gives 50%. Those cases rest on seven slabs, and no other ligand or sort of surface was tested. With two or more ligands on the atom, one search alone can miss a far lower form. "], "members": [{"member": "1", "note": "[Mn with 1 H] → [vacancy] + MnHCl.", "r²SCAN+rVV10": 2.52, "HSE06-D3(BJ)": 2.7, "rev-vdW-DF2": 2.14, "RPBE": 1.17, "ωB97M-V": 2.75}, {"member": "2", "note": "[Mn with 2 H] → [vacancy] + MnH₂. By a learned potential, the surface with 2 H on its Mn atom and 2 Cl fewer is metastable by about 0.4 eV.", "r²SCAN+rVV10": 2.43, "HSE06-D3(BJ)": 2.54, "rev-vdW-DF2": 2.19, "RPBE": 1.54, "ωB97M-V": 2.5}], "agreement": {"margin": 0.03, "all methods but RPBE": {"on_each_member's_sign": {"agree": 2, "disagree": 0}, "on_each_pair's_order": {"agree": 0, "disagree": 1}}, "all methods": {"on_each_member's_sign": {"agree": 2, "disagree": 0}, "on_each_pair's_order": {"agree": 0, "disagree": 1}}, "HSE06-D3(BJ) against r²SCAN+rVV10": {"on_each_member's_sign": {"agree": 2, "disagree": 0}, "on_each_pair's_order": {"agree": 1, "disagree": 0}, "mean_difference": 0.145, "mean_absolute_difference_as_percent_of_the_mean_size": 5.9, "mean_absolute_difference_in_changes_between_members_as_percent_of_their_mean_size": 77.8}, "rev-vdW-DF2 against r²SCAN+rVV10": {"on_each_member's_sign": {"agree": 2, "disagree": 0}, "on_each_pair's_order": {"agree": 0, "disagree": 1}, "mean_difference": -0.31, "mean_absolute_difference_as_percent_of_the_mean_size": 12.5, "mean_absolute_difference_in_changes_between_members_as_percent_of_their_mean_size": 155.6}, "ωB97M-V against r²SCAN+rVV10": {"on_each_member's_sign": {"agree": 2, "disagree": 0}, "on_each_pair's_order": {"agree": 1, "disagree": 0}, "mean_difference": 0.15, "mean_absolute_difference_as_percent_of_the_mean_size": 6.1, "mean_absolute_difference_in_changes_between_members_as_percent_of_their_mean_size": 177.8}, "RPBE against r²SCAN+rVV10": {"on_each_member's_sign": {"agree": 2, "disagree": 0}, "on_each_pair's_order": {"agree": 0, "disagree": 1}, "mean_difference": -1.12, "mean_absolute_difference_as_percent_of_the_mean_size": 45.3, "mean_absolute_difference_in_changes_between_members_as_percent_of_their_mean_size": 511.1}}}, {"quantity": "the energy of the whole removal from this site, in eV", "methods_and_checks": ["A model of a step in thermal atomic layer etching. Materials and reagents are varied systematically, so this pair needn't be a known or workable etch. Each value is the energy of its equation's right side less the left, so a large positive one is a very unfavourable step. What isn't in square brackets is a gas. Each gas is the one written molecule, though some would condense or form dimers, as those of Al and Ga do strongly. Plane-wave PAW DFT, with no zero-point terms. Learned potentials proposed the structures, r²SCAN+rVV10 converged them, and any other method is a single point on those. RPBE has no dispersion term, so can put a state that dispersion binds, as it does a large adsorbed molecule, far too high. This sort missed our check against the temperatures at which chlorosilanes and TiCl₄ begin to etch fluoride powders, which tests only an order. Over 17 cases, the energy of an atom's whole removal from one flat face in r²SCAN+rVV10 put 28 of 38 like pairs (74%) in the measured order, where the mark was 75% and chance gives 50%. Those cases rest on seven slabs, and no other ligand or sort of surface was tested. With two or more ligands on the atom, one search alone can miss a far lower form. "], "members": [{"member": "1", "note": "[surface] + H₂ → [vacancy] + MnHCl + HCl.", "r²SCAN+rVV10": 4.56, "HSE06-D3(BJ)": 4.65, "rev-vdW-DF2": 4.03, "RPBE": 2.71, "ωB97M-V": 4.72}, {"member": "2", "note": "[surface] + 2 H₂ → [vacancy] + MnH₂ + 2 HCl.", "r²SCAN+rVV10": 6.53, "HSE06-D3(BJ)": 6.48, "rev-vdW-DF2": 5.99, "RPBE": 4.58, "ωB97M-V": 6.53}], "agreement": {"margin": 0.03, "all methods but RPBE": {"on_each_member's_sign": {"agree": 2, "disagree": 0}, "on_each_pair's_order": {"agree": 1, "disagree": 0}}, "all methods": {"on_each_member's_sign": {"agree": 2, "disagree": 0}, "on_each_pair's_order": {"agree": 1, "disagree": 0}}, "HSE06-D3(BJ) against r²SCAN+rVV10": {"on_each_member's_sign": {"agree": 2, "disagree": 0}, "on_each_pair's_order": {"agree": 1, "disagree": 0}, "mean_difference": 0.02, "mean_absolute_difference_as_percent_of_the_mean_size": 1.3, "mean_absolute_difference_in_changes_between_members_as_percent_of_their_mean_size": 7.1}, "rev-vdW-DF2 against r²SCAN+rVV10": {"on_each_member's_sign": {"agree": 2, "disagree": 0}, "on_each_pair's_order": {"agree": 1, "disagree": 0}, "mean_difference": -0.535, "mean_absolute_difference_as_percent_of_the_mean_size": 9.6, "mean_absolute_difference_in_changes_between_members_as_percent_of_their_mean_size": 0.5}, "ωB97M-V against r²SCAN+rVV10": {"on_each_member's_sign": {"agree": 2, "disagree": 0}, "on_each_pair's_order": {"agree": 1, "disagree": 0}, "mean_difference": 0.08, "mean_absolute_difference_as_percent_of_the_mean_size": 1.4, "mean_absolute_difference_in_changes_between_members_as_percent_of_their_mean_size": 8.1}, "RPBE against r²SCAN+rVV10": {"on_each_member's_sign": {"agree": 2, "disagree": 0}, "on_each_pair's_order": {"agree": 1, "disagree": 0}, "mean_difference": -1.9, "mean_absolute_difference_as_percent_of_the_mean_size": 34.3, "mean_absolute_difference_in_changes_between_members_as_percent_of_their_mean_size": 5.1}}}, {"quantity": "the energy of the whole removal from the bulk crystal, in eV", "methods_and_checks": ["A model of a step in thermal atomic layer etching. Materials and reagents are varied systematically, so this pair needn't be a known or workable etch. Each value is the energy of its equation's right side less the left, so a large positive one is a very unfavourable step. What isn't in square brackets is a gas. Each gas is the one written molecule, though some would condense or form dimers, as those of Al and Ga do strongly. Plane-wave PAW DFT, with no zero-point terms. Learned potentials proposed the structures, r²SCAN+rVV10 converged them, and any other method is a single point on those. RPBE has no dispersion term, so can put a state that dispersion binds, as it does a large adsorbed molecule, far too high. This sort missed our check against the temperatures at which chlorosilanes and TiCl₄ begin to etch fluoride powders, which tests only an order. Over 17 cases, the energy of an atom's whole removal from one flat face in r²SCAN+rVV10 put 28 of 38 like pairs (74%) in the measured order, where the mark was 75% and chance gives 50%. Those cases rest on seven slabs, and no other ligand or sort of surface was tested. With two or more ligands on the atom, one search alone can miss a far lower form. "], "members": [{"member": "1", "note": "[Mn's share of the crystal] + H₂ → MnHCl + HCl.", "r²SCAN+rVV10": 4.04, "HSE06-D3(BJ)": 4.05, "rev-vdW-DF2": 3.62, "RPBE": 2.51, "ωB97M-V": 4.1}, {"member": "2", "note": "[Mn's share of the crystal] + 2 H₂ → MnH₂ + 2 HCl.", "r²SCAN+rVV10": 6.01, "HSE06-D3(BJ)": 5.88, "rev-vdW-DF2": 5.57, "RPBE": 4.37, "ωB97M-V": 5.91}], "agreement": {"margin": 0.03, "all methods but RPBE": {"on_each_member's_sign": {"agree": 2, "disagree": 0}, "on_each_pair's_order": {"agree": 1, "disagree": 0}}, "all methods": {"on_each_member's_sign": {"agree": 2, "disagree": 0}, "on_each_pair's_order": {"agree": 1, "disagree": 0}}, "HSE06-D3(BJ) against r²SCAN+rVV10": {"on_each_member's_sign": {"agree": 2, "disagree": 0}, "on_each_pair's_order": {"agree": 1, "disagree": 0}, "mean_difference": -0.06, "mean_absolute_difference_as_percent_of_the_mean_size": 1.4, "mean_absolute_difference_in_changes_between_members_as_percent_of_their_mean_size": 7.1}, "rev-vdW-DF2 against r²SCAN+rVV10": {"on_each_member's_sign": {"agree": 2, "disagree": 0}, "on_each_pair's_order": {"agree": 1, "disagree": 0}, "mean_difference": -0.43, "mean_absolute_difference_as_percent_of_the_mean_size": 8.6, "mean_absolute_difference_in_changes_between_members_as_percent_of_their_mean_size": 1.0}, "ωB97M-V against r²SCAN+rVV10": {"on_each_member's_sign": {"agree": 2, "disagree": 0}, "on_each_pair's_order": {"agree": 1, "disagree": 0}, "mean_difference": -0.02, "mean_absolute_difference_as_percent_of_the_mean_size": 1.6, "mean_absolute_difference_in_changes_between_members_as_percent_of_their_mean_size": 8.1}, "RPBE against r²SCAN+rVV10": {"on_each_member's_sign": {"agree": 2, "disagree": 0}, "on_each_pair's_order": {"agree": 1, "disagree": 0}, "mean_difference": -1.58, "mean_absolute_difference_as_percent_of_the_mean_size": 31.5, "mean_absolute_difference_in_changes_between_members_as_percent_of_their_mean_size": 5.6}}}]}